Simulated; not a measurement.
{"formula": "Sr2PtHfO6", "space_group": "C2/m", "property": "band gap under pressure", "method": {"name": "r²SCAN, from cells of slightly less and more volume with the shape and atoms relaxed, at 0 K", "program": "dft", "known_error": "In our tests of r²SCAN on nine mostly stiff crystals without moments, the gap's dE/d ln V was on average 1.0 eV from the measured one and its dE/dP 7 meV per GPa, though a soft crystal's error per GPa can be many times that."}, "notes": ["The slopes leave out spin–orbit coupling, which can change them.", "The remaining notes are on the crystal's structure and ground state.", "In our tests on compounds of Rh, Ir, Pd, Pt or Au with oxygen or a halogen, the gap in r²SCAN was typically 30 to 50% narrower than HSE06's, which may itself be too wide."], "caution": "Some of these results are doubtful; see the notes after them.", "structure": {"cell": {"a": 9.821, "b": 5.658, "c": 5.724, "beta": 125.46}, "sites": [["Sr", "4i", 0.2515, 0, 0.7564], ["Pt", "2a", 0, 0, 0], ["Hf", "2d", 0, 0.5, 0.5], ["O", "4i", 0.247, 0, 0.3093], ["O", "8j", 0.0334, 0.247, 0.7862]], "relaxed_in": "r²SCAN", "starting_structure": "a calculated one, made by putting other elements into a structure from the Materials Project or the Crystallography Open Database and relaxing it with the learned potential PET-OMat"}, "values": {"gap_slope_with_pressure_meV_per_GPa": 20.9, "gap_slope_with_log_volume_eV": -3.78, "least_direct_gap_slope_with_log_volume_eV": -4.09, "hydrostatic_bulk_modulus_GPa": 181}, "ground_state": {"method": "r²SCAN", "program": "dft", "energy_above_hull_meV_per_atom": 0, "band_gap_eV": 2.18, "band_gap_with_spin_orbit_eV": 2.11, "magnetic_order": "none"}, "notes_on_the_results": {"notes": ["With 2% less and more volume (steps of 0.02 in ln V), and the shape and atoms relaxed, the pressure changes by +3.77 and −3.46 GPa, which is a bulk modulus of 181 GPa. Each 1% of volume changes a by 0.33%, b by 0.38% and c by 0.26%, and the angles too.", "The r²SCAN gap changes by +75 meV when squeezed and by −76 meV when stretched, so dE/d ln V is −3.78 eV and dE/dP is 20.9 meV per GPa.", "The least direct gap changes by +82 meV when squeezed and by −82 meV when stretched, so its dE/d ln V is −4.09 eV and its dE/dP is 22.6 meV per GPa.", "Its elastic constants didn't settle whether the structure is mechanically stable, and these results are for it with its symmetry kept."]}, "run_times": {"this_property": ["r²SCAN relaxation in a fixed cell, 7 runs (10 atoms, 300 k-points): from 10 s (2 steps) to 16 s (4 steps) on 16 vCPUs (AMD EPYC), summing to 87 s.", "r²SCAN single point with band energies, 3 runs (10 atoms, 4×4×4 k-mesh, bands at 73 k-points): 14 s each on 4 vCPUs (AMD EPYC), summing to 42 s.", "Together these used 26 vCPU-minutes."]}}